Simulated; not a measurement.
{"formula": "HSCl7", "space_group": "P-1", "property": "relaxed structure and formation energy", "method": {"name": "r²SCAN+rVV10", "program": "dft", "known_error": "On molecular and organic crystals with hydrogen in our tests, none with a Hubbard U, it put 14 formation energies 0.1 eV per atom below their measured enthalpies, and made volumes 5% too small, on average. Its competing phases and elements may have used any of our builds. Put on one zero, their energies agreed within 0.13 meV per atom in nine of ten, but about one magnetic run in fifty ended in another state."}, "notes": ["A learned potential took the relaxation's first steps, and DFT finished it. No distortion of lower symmetry was looked for, except any that an order of spins or orbitals brings, so the crystal may be unstable against one.", "The hull is built from a list of measured and predicted phases of these elements, in the same method. Most of those were relaxed by a learned potential and then loosely by DFT, which in a few left the potential's cell as it was.", "The cohesive energy is relative to free atoms, and not to free molecules.", "A label such as Cl1 counts that element's sites, in the structure's order.", "Our list of phases has no other structure of this formula, so none was compared.", "DFT overbinds the Cl₃⁻ ion. In our test of the free ion, Cl⁻ and Cl₂ bind by 1.07 eV in CCSD(T), but by 1.50 in r²SCAN and 1.29 in HSE06. So a crystal that holds it can seem more stable than it is, by about that difference for each ion. In our tests on three salts of Br₃⁻ and I₃⁻, which are measured from the solid halogens, r²SCAN and HSE06 differed by under 0.1 eV, against 0.6 to 0.7 for those of F₃⁻.", "In a crystal of molecules, the gap in r²SCAN+rVV10 was typically 35 to 45% narrower than by G₀W₀ in our tests."], "values": {"formation_energy_eV_per_atom": -0.363, "energy_above_hull_meV_per_atom": 16, "cohesive_energy_eV_per_atom": 1.99, "band_gap_eV": 2.46, "gap_is_direct": false, "least_direct_gap_eV": 2.51, "density_g_per_cm3": 1.97, "volume_Å3_per_atom": 26.36, "magnetic_order": "none", "dimensions_of_bonding": 0, "is_polar": false, "nearest_neighbours_Å": {"H–Cl": 1.35, "S–Cl": 2.01, "Cl–Cl": 2.15}, "neighbours": {"H": "1 Cl at 1.35 Å, facing 1 Cl at 1.94 Å (Cl–H···Cl 175°)", "S": "3 Cl (1 at 2.01, 1 at 2.02 and 1 at 2.04 Å)", "Cl1": "1 H at 1.94 Å (bonded to another atom) and 1 Cl at 2.48 Å", "Cl2": "2 Cl at 2.15 and 2.48 Å (178° apart)", "Cl3": "1 Cl at 2.15 Å", "Cl4": "1 H at 1.35 Å", "Cl5, Cl6 and Cl7": "1 S at 2.01 to 2.04 Å"}, "lowest_mixture_of_other_formulas": [{"formula": "SCl4", "space_group": "C2/c", "share_of_atoms": 0.556, "formation_energy_eV_per_atom": -0.347, "structure_is_by_analogy": true}, {"formula": "Cl2", "space_group": "Cmce", "share_of_atoms": 0.222, "formation_energy_eV_per_atom": -0.207, "structure_is_from": "the Materials Project"}, {"formula": "HCl", "space_group": "Cmc2_1", "share_of_atoms": 0.222, "formation_energy_eV_per_atom": -0.632, "structure_is_from": "the Materials Project"}], "energy_above_that_mixture_meV_per_atom": 16}, "structure": {"cell": {"a": 7.781, "b": 7.91, "c": 7.946, "alpha": 96.3, "beta": 102.23, "gamma": 91.4}, "sites": [["H", "2i", 0.1667, 0.3246, 0.0415], ["S", "2i", 0.3154, 0.7348, 0.279], ["Cl", "2i", 0.0676, 0.2694, 0.7952], ["Cl", "2i", 0.1597, 0.9766, 0.8415], ["Cl", "2i", 0.2453, 0.7259, 0.8878], ["Cl", "2i", 0.2468, 0.3539, 0.2109], ["Cl", "2i", 0.3099, 0.9891, 0.2858], ["Cl", "2i", 0.3094, 0.7028, 0.527], ["Cl", "2i", 0.4251, 0.2968, 0.7217]], "relaxed_in": "r²SCAN+rVV10", "before_relaxation": {"source": "a guess, made by putting other elements into another crystal's structure, and relaxing or resizing it with learned potentials", "space_group": "P-1", "cell": {"a": 7.999, "b": 8.104, "c": 8.119, "alpha": 95.03, "beta": 99.09, "gamma": 90.39}, "sites": [["H", "2i", 0.1818, 0.3227, 0.037], ["S", "2i", 0.2951, 0.7274, 0.2635], ["Cl", "2i", 0.0939, 0.2778, 0.7992], ["Cl", "2i", 0.1683, 0.981, 0.8353], ["Cl", "2i", 0.231, 0.728, 0.8719], ["Cl", "2i", 0.2569, 0.3469, 0.1984], ["Cl", "2i", 0.2816, 0.9755, 0.2679], ["Cl", "2i", 0.2831, 0.6914, 0.5043], ["Cl", "2i", 0.454, 0.3002, 0.747]]}}, "notes_on_the_results": {"notes": ["The strongest bonds, judged by their lengths, form separate SCl₃, Cl₃ and HCl groups, and the shortest contact between those is H–Cl at 1.94 Å. Between atoms other than H it is S–Cl at 2.91 Å.", "The formation energy is relative to H₂ molecules, orthorhombic S₈ and Cl₂ molecules.", "No moments survive from a start with parallel spins.", "The band gap is indirect, from the zone-boundary point k = (0.5, 0, 0) to the zone-boundary point k = (0.5, 0.5, −0.5). The least direct gap lies at the zone-boundary point k = (0.5, 0.5, −0.5). Here k is in the reciprocal axes of the conventional cell."]}, "run_times": {"relaxation_and_ground_state": ["The learned potential PET-MAD, first guess at the structure, which DFT may not use (18 atoms): 17 s on 4 vCPUs (Intel Xeon).", "r²SCAN+rVV10 single point (18 atoms, 3×3×3 k-mesh, spin-polarised): 13 s on 16 vCPUs (Intel Xeon).", "r²SCAN+rVV10 relaxation, 2 runs (18 atoms): 26 s (96 k-points, 5 steps) and 36 s (3×3×3 k-mesh, 12 steps) on 16 vCPUs (Intel Xeon).", "r²SCAN+rVV10 single point with band energies, 2 runs (18 atoms, 3×3×3 k-mesh): 8 s (bands at 29 k-points) and 17 s (bands at 92 k-points) on 16 vCPUs (Intel Xeon).", "Together these used 28 vCPU-minutes."]}}